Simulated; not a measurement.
{"formula": "Bi3CrO7", "space_group": "C222_1", "property": "dielectric response", "method": {"name": "PBEsol+U (U = 2.8 eV on Cr) perturbation theory, at 0 K", "program": "dft", "known_error": "In our tests of PBEsol on magnetic insulators, nearly all with a U, the electronic permittivity was typically 17% above the measured one (17 crystals, whose mean errors ran from 5 to 40%), and the static one typically 15% off, mostly too high, and at worst by about 43% (19, many measured at room temperature)."}, "notes": ["The values leave out spin–orbit coupling.", "The remaining notes are on the crystal's structure and ground state.", "r²SCAN+U can choose the wrong magnetic order, or give one to a crystal that really has none."], "caution": "The crystal's structure or ground state is in some doubt; see the notes after the results.", "values": {"static_permittivity": null, "electronic_permittivity": null, "ionic_permittivity": null, "refractive_index": null, "principal_refractive_indices": null, "birefringence": null, "reflectance_below_the_gap": null, "electronic_polarisability_Å3_per_formula_unit": null, "static_permittivity_tensor": null, "electronic_permittivity_tensor": null, "born_charges_e": null, "infrared_active_frequencies_cm-1": null, "permittivity_that_each_adds": null, "other_optical_frequencies_cm-1": null, "highest_polar_longitudinal_frequency_cm-1": null}, "structure": {"cell": {"a": 7.691, "b": 10.467, "c": 7.369}, "sites": [["Bi", "4a", 0.0431, 0, 0], ["Bi", "8c", 0.232, 0.2688, 0.7603], ["Cr", "4a", 0.5035, 0, 0], ["O", "4b", 0, 0.1425, 0.25], ["O", "4b", 0, 0.5567, 0.25], ["O", "4b", 0, 0.8562, 0.25], ["O", "8c", 0.1789, 0.3702, 0.0391], ["O", "8c", 0.1985, 0.3797, 0.4648]], "relaxed_in": "r²SCAN+U (U = 1 eV on Cr)", "starting_structure": "a calculated one from the Alexandria database"}, "ground_state": {"method": "r²SCAN+U", "program": "dft", "energy_above_hull_meV_per_atom": 119, "magnetic_order": "antiferromagnetic"}, "notes_on_the_results": {"notes": ["No permittivity is given. In r²SCAN+U the gap is under 0.3 eV, so the crystal was relaxed again in PBEsol+U, with a U of 2.8 eV on Cr. These results are for that crystal, and the structure that is given is the one from which it began. The new cell is 0.9% smaller, and its gap on the k-mesh is 0.09 eV. In PBEsol+U the crystal has no gap, so it screens a steady field completely.", "The remaining notes are on the crystal's structure and ground state.", "In its magnetic order, a distortion shifts atoms by up to 0.06 Å, which is averaged out in the structure that is given.", "The ground state's band edges weren't searched for again with spin–orbit coupling, so its gap with that may be too wide.", "In our tests on oxides of tetravalent or pentavalent Cr, so narrow a gap in r²SCAN with a U was typically a quarter of HSE06's. So it may be several times too narrow, though the only one that we could set against measurement was too wide."]}, "run_times": {"this_property": ["PBEsol+U single point, 8 runs (44 atoms, spin-polarised): from 13 s (24 k-points) to 67 s (168 k-points) on 16 vCPUs, summing to 4.0 min.", "PBEsol+U search for the lowest filling of the orbitals (44 atoms, 4 k-points, spin-polarised, light settings): 22 s on 4 vCPUs (AMD EPYC).", "PBEsol+U relaxation (44 atoms, 75 k-points, spin-polarised, 7 steps): 94 s on 16 vCPUs (Intel Xeon).", "PBEsol+U single point with band energies, 3 runs (44 atoms, 168 k-points, spin-polarised): from 88 s (bands at 57 k-points) to 5.2 min (bands at 153 k-points) on 16 vCPUs, summing to 11 min.", "Together these used 4.5 vCPU-hours."]}}